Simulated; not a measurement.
{"formula": "HfO2", "crystal": "monoclinic HfO2", "space_group": "P2_1/c", "property": "how much a point defect lowers the lattice thermal conductivity", "of": {"defect": "Ni between the atoms", "charge": 2, "unpaired_electrons": 0, "masses_amu": {"Ni": 58.7}, "1e20_per_cm3_as_percent_of_the_atoms": 0.11}, "series": ["Defects between the atoms in monoclinic HfO2, at a charge of +2, as scatterers of heat", "Ni between the atoms in monoclinic HfO2, at each charge, as a scatterer of heat", "Ni between the atoms in different crystals, at a charge of +2, as a scatterer of heat"], "method": {"programs": "VASP 6.6.1 for the forces, phono3py 4.13 for three-phonon scattering and the Boltzmann equation, FourPhonon 1.3 for four-phonon scattering, and our own scripts for the sum over the three lowest branches, isotope scattering (by Tamura's formula), relaxations, force constants and T-matrix", "steps": ["The defect's spin and starting structure were taken from a separate search of ours in VASP, among several structures. By that search's energies in r²SCAN, set against HSE06's band edges, this is its stable charge for Fermi levels from 0.68 to 2.71 eV above the valence-band top, in a gap of 5.68 eV.", "It was relaxed in r²SCAN in supercells of 72 and 144 sites, and from r²SCAN's structure in HSE06 and in PBEsol in 72, each at that method's own lattice constants, in a uniform background charge. Its distances and stretching constants are given for the large supercell in r²SCAN, and for the small one in the other two.", "In each of those, force constants were calculated for the guest and its first neighbours, and for any far-moved or spin-bearing atoms and their neighbours, by moves of ±0.02 Å, with symmetry used for equivalent atoms. In r²SCAN's small supercell that was done for the nearest 17 atoms, out to about the second neighbours, and every method takes the outer ones' part from there. HSE06 and PBEsol take the change from the small supercell to the large one from r²SCAN. Further out, to about 9 Å, the change in the force constants comes from the defect's strain and the pure crystal's third-order constants.", "Each phonon's rate of scattering is the T-matrix's, which holds to all orders for one defect in an endless crystal (after Mingo and others, 2010). It's averaged over the defect's orientations, multiplied by the concentration, and added to the phonon's other rates. A rate that is given for a frequency is a weighted mean over the phonons within about 12% of it, each scaled to it as the fourth power (or within about 20% and as the square, for the pure crystal's). So near a sharp resonance it can be far from the rate at that very frequency. Mass and bonds interfere, so their separate parts don't add up to the whole. A resonance here is a frequency at which one scattering channel's phase shift rises through an odd multiple of π/2, where that channel scatters as strongly as it can. It may be sharp or very broad, and is counted only if the shift goes on by at least 0.1π before it falls back. The shifts are found with the crystal's spectrum smoothed over about 0.2% of its highest frequency, so a resonance that needs a sharper feature of that spectrum, such as a flat band's edge, isn't counted. In 200 tests on coarser grids of frequencies and wavevectors, 96% gave the same result within 3%. In the others the lowest resonance moved by up to 60%, or was found on only one grid.", "The pure crystal was relaxed in each method, at 0 K and with no thermal expansion. HSE06's was relaxed in r²SCAN with the hybrid's change in the forces and stress added, as found in a supercell of 72 atoms.", "Its harmonic force constants come from moving each atom by ±0.02 Å, in r²SCAN in a supercell of 144 atoms. HSE06's and PBEsol's are those, plus the method's own difference from r²SCAN in 72 atoms. Each supercell has one k-point, away from Γ, and a cutoff of 420 eV. The dipoles' long-range part has VASP's Born charges in PBEsol, and the electronic permittivity in r²SCAN from our DFT code. It's multiplied by 1.03 in HSE06 and 0.92 in PBEsol, as fitted to their distant force constants.", "Its third- and fourth-order constants were fitted to the forces in small, randomly shaken supercells, in r²SCAN and in PBEsol. HSE06 has no fit of its own. It takes r²SCAN's, with the third order multiplied by 1.02, the ratio of the two methods' cubic forces in one shaken supercell.", "The conductivity is the lattice's alone, with three-phonon, four-phonon and natural isotope scattering, and is a mean over directions unless one is named. Relaxation times were summed over a mesh of 2,197 wavevectors, except in the three lowest branches, which our own script summed over 6,000 distinct ones that crowd towards Γ. There the three- and four-phonon rates are interpolated, with the three-phonon ones near Γ calculated on meshes two and four times as fine. For longer waves than were calculated, both are taken to fall as the square of the frequency. What the full solution of the Boltzmann equation adds to the relaxation times' result was taken from a mesh of 125 wavevectors, and the tunnelling between branches was added."], "known_error": "This method missed our pass mark against measurements at 300 K. For 11 impurities that give few free carriers, r²SCAN's added thermal resistivity is typically off by a factor of 1.6, either way, where the mark was 1.5. The worst three are off by 2.5 to 3, and the conductivity itself typically by 22%. Of 21 pairs of their samples that differ clearly, 15 are in the right order. A twelfth impurity gave no result. No oxide or interstitial is in that check. It's much worse for dopants that give free carriers. For five in Si, 3C-SiC and GaN, the measured added resistivity is typically four times r²SCAN's, and can be far more, probably because the carriers' own scattering is left out. So these values aren't those of a crystal with that many free carriers. The change in the force constants is cut off beyond the nearest atoms, in every method alike. Against r²SCAN's own forces for a frozen sound wave, on ten dopants, that put the bonds' part of the scattering off by about 10% in the middle of the acoustic band, and by a typical factor of 1.5 (2.7 at worst) at the lowest frequencies tested, either way. Against published calculations of 12 defects, r²SCAN's added resistivity is within 40% for nine. For three shallow dopants it's about two to four times smaller than theirs, which we haven't explained."}, "results": {"r²SCAN": {"mean_conductivity_at_300_K_without_free_carriers_W_per_m_K": {"pure": 13.1, "1e17 per cm³": 13.1, "1e18 per cm³": 13.1, "1e19 per cm³": 12.9, "1e20 per cm³": 11.3, "1e21 per cm³": 6.61}, "defects_per_cm3_that_lower_it_by": {"a tenth": 6.8e+19, "half": "over 1e21"}, "with_1e20_defects_per_cm3": {"fall_at_300_K_percent": 14, "added_thermal_resistivity_at_300_K_m_K_per_kW": 12, "conductivity_at_300_K_with_part_of_the_scattering_W_per_m_K": {"the change of the bonds alone, as if the guest had no mass": 11.4}, "other_conductivities_W_per_m_K": {"along a, at 300 K": {"pure": 13.1, "with_defects": 11.3}, "along b, at 300 K": {"pure": 14.9, "with_defects": 12.9}, "across a and b, at 300 K": {"pure": 11.2, "with_defects": 9.72}, "at 200 K": {"pure": 21.7, "with_defects": 17.0}, "at 400 K": {"pure": 9.51, "with_defects": 8.59}, "at 600 K": {"pure": 6.32, "with_defects": 5.94}, "with boundaries that limit free paths to 20 nm, at 300 K": {"pure": 5.41, "with_defects": 4.77}, "with boundaries that limit free paths to 100 nm, at 300 K": {"pure": 8.42, "with_defects": 7.2}, "with boundaries that limit free paths to 1000 nm, at 300 K": {"pure": 11.4, "with_defects": 9.69}}, "below_which_half_of_the_heat_is_carried_by_relaxation_times_at_300_K": {"frequency_THz": {"pure": 2.3}, "free_path_nm": {"pure": 41}}, "mean_scattering_rates_of_phonons_at_300_K_per_ns": {"1.5 THz": {"by_the_defects": 3.3, "by_their_bonds_alone": 3.2, "in_the_pure_crystal": 40}, "2 THz": {"by_the_defects": 8.2, "by_their_bonds_alone": 8.1, "in_the_pure_crystal": 61}, "3 THz": {"by_the_defects": 42, "by_their_bonds_alone": 34, "in_the_pure_crystal": 120}, "4 THz": {"by_the_defects": 73, "by_their_bonds_alone": 66, "in_the_pure_crystal": 180}, "6 THz": {"by_the_defects": 110, "by_their_bonds_alone": 110, "in_the_pure_crystal": 330}, "8 THz": {"by_the_defects": 93, "by_their_bonds_alone": 98, "in_the_pure_crystal": 670}}}, "lowest_resonance": {"frequency_THz": 4.7}, "the_guest's_neighbours": [{"to": "4 O", "distance_Å": 1.85, "stretching_constant_eV_per_Å2": 12.0}, {"to": "2 Hf", "distance_Å": 2.51, "stretching_constant_eV_per_Å2": 6.7}], "principal_stiffnesses_against_moving_that_atom_alone_eV_per_Å2": {"Ni": [10.4, 33.4, 36.9]}}, "HSE06": {"mean_conductivity_at_300_K_without_free_carriers_W_per_m_K": {"pure": 13.0, "1e17 per cm³": 13.0, "1e18 per cm³": 13.0, "1e19 per cm³": 12.8, "1e20 per cm³": 11.3, "1e21 per cm³": 6.7}, "defects_per_cm3_that_lower_it_by": {"a tenth": 7.1e+19, "half": "over 1e21"}, "with_1e20_defects_per_cm3": {"fall_at_300_K_percent": 13, "added_thermal_resistivity_at_300_K_m_K_per_kW": 12, "conductivity_at_300_K_with_part_of_the_scattering_W_per_m_K": {"the change of the bonds alone, as if the guest had no mass": 11.4}, "other_conductivities_W_per_m_K": {"along a, at 300 K": {"pure": 13.2, "with_defects": 11.5}, "along b, at 300 K": {"pure": 14.6, "with_defects": 12.6}, "across a and b, at 300 K": {"pure": 11.4, "with_defects": 9.88}, "at 200 K": {"pure": 21.7, "with_defects": 17.1}, "at 400 K": {"pure": 9.49, "with_defects": 8.6}, "at 600 K": {"pure": 6.31, "with_defects": 5.96}, "with boundaries that limit free paths to 20 nm, at 300 K": {"pure": 5.4, "with_defects": 4.77}, "with boundaries that limit free paths to 100 nm, at 300 K": {"pure": 8.4, "with_defects": 7.21}, "with boundaries that limit free paths to 1000 nm, at 300 K": {"pure": 11.3, "with_defects": 9.72}}, "below_which_half_of_the_heat_is_carried_by_relaxation_times_at_300_K": {"frequency_THz": {"pure": 2.3}, "free_path_nm": {"pure": 41}}, "mean_scattering_rates_of_phonons_at_300_K_per_ns": {"1.5 THz": {"by_the_defects": 3.0, "by_their_bonds_alone": 3.0, "in_the_pure_crystal": 40}, "2 THz": {"by_the_defects": 7.9, "by_their_bonds_alone": 7.8, "in_the_pure_crystal": 61}, "3 THz": {"by_the_defects": 39, "by_their_bonds_alone": 33, "in_the_pure_crystal": 120}, "4 THz": {"by_the_defects": 71, "by_their_bonds_alone": 65, "in_the_pure_crystal": 190}, "6 THz": {"by_the_defects": 120, "by_their_bonds_alone": 110, "in_the_pure_crystal": 330}, "8 THz": {"by_the_defects": 93, "by_their_bonds_alone": 95, "in_the_pure_crystal": 670}}}, "lowest_resonance": {"frequency_THz": 4.7}, "the_guest's_neighbours": [{"to": "2 O", "distance_Å": 1.85, "stretching_constant_eV_per_Å2": 11.7}, {"to": "2 O", "distance_Å": 1.85, "stretching_constant_eV_per_Å2": 12.4}, {"to": "2 Hf", "distance_Å": 2.51, "stretching_constant_eV_per_Å2": 7.1}], "principal_stiffnesses_against_moving_that_atom_alone_eV_per_Å2": {"Ni": [11.1, 35.0, 38.2]}}, "PBEsol": {"mean_conductivity_at_300_K_without_free_carriers_W_per_m_K": {"pure": 13.2, "1e17 per cm³": 13.2, "1e18 per cm³": 13.2, "1e19 per cm³": 13.0, "1e20 per cm³": 11.4, "1e21 per cm³": 6.71}, "defects_per_cm3_that_lower_it_by": {"a tenth": 6.8e+19, "half": "over 1e21"}, "with_1e20_defects_per_cm3": {"fall_at_300_K_percent": 14, "added_thermal_resistivity_at_300_K_m_K_per_kW": 12, "conductivity_at_300_K_with_part_of_the_scattering_W_per_m_K": {"the change of the bonds alone, as if the guest had no mass": 11.5}, "other_conductivities_W_per_m_K": {"along a, at 300 K": {"pure": 13.0, "with_defects": 11.3}, "along b, at 300 K": {"pure": 15.4, "with_defects": 13.3}, "across a and b, at 300 K": {"pure": 11.3, "with_defects": 9.74}, "at 200 K": {"pure": 22.2, "with_defects": 17.4}, "at 400 K": {"pure": 9.56, "with_defects": 8.63}, "at 600 K": {"pure": 6.33, "with_defects": 5.96}, "with boundaries that limit free paths to 20 nm, at 300 K": {"pure": 5.37, "with_defects": 4.72}, "with boundaries that limit free paths to 100 nm, at 300 K": {"pure": 8.44, "with_defects": 7.2}, "with boundaries that limit free paths to 1000 nm, at 300 K": {"pure": 11.4, "with_defects": 9.75}}, "below_which_half_of_the_heat_is_carried_by_relaxation_times_at_300_K": {"frequency_THz": {"pure": 2.3}, "free_path_nm": {"pure": 42}}, "mean_scattering_rates_of_phonons_at_300_K_per_ns": {"1.5 THz": {"by_the_defects": 3.2, "by_their_bonds_alone": 3.2, "in_the_pure_crystal": 40}, "2 THz": {"by_the_defects": 8.2, "by_their_bonds_alone": 8.0, "in_the_pure_crystal": 60}, "3 THz": {"by_the_defects": 44, "by_their_bonds_alone": 35, "in_the_pure_crystal": 120}, "4 THz": {"by_the_defects": 73, "by_their_bonds_alone": 65, "in_the_pure_crystal": 180}, "6 THz": {"by_the_defects": 110, "by_their_bonds_alone": 100, "in_the_pure_crystal": 320}, "8 THz": {"by_the_defects": 94, "by_their_bonds_alone": 98, "in_the_pure_crystal": 670}}}, "lowest_resonance": {"frequency_THz": 4.6}, "the_guest's_neighbours": [{"to": "4 O", "distance_Å": 1.85, "stretching_constant_eV_per_Å2": 11.7}, {"to": "2 Hf", "distance_Å": 2.5, "stretching_constant_eV_per_Å2": 6.6}], "principal_stiffnesses_against_moving_that_atom_alone_eV_per_Å2": {"Ni": [9.5, 32.0, 36.4]}}}, "agreement": "At 300 K, 1e20 of these defects per cm³ lower the mean conductivity by 14% in r²SCAN, 13% in HSE06 and 14% in PBEsol. So the methods agree closely on the added resistivity, whose largest value is 1.03 times the smallest. The lowest resonance is at 4.7 THz in r²SCAN, 4.7 THz in HSE06 and 4.6 THz in PBEsol.", "structure": {"host": {"cell_in_Å": {"r²SCAN": {"a": 5.09, "b": 5.158, "c": 5.266, "β": 99.473}, "HSE06": {"a": 5.091, "b": 5.147, "c": 5.263, "β": 99.523}, "PBEsol": {"a": 5.075, "b": 5.156, "c": 5.243, "β": 99.625}}, "sites_in_r²SCAN": [["Hf", "4e", 0.2237, 0.0417, 0.2922], ["O", "4e", 0.0523, 0.7422, 0.5209], ["O", "4e", 0.4295, 0.1655, 0.6568]], "starting_structure": "a measured one from the Crystallography Open Database"}, "the_guest's_place_in_r²SCAN_as_fractions_of_the_cell": [0.5, 0.0, 0.0], "nearby_atoms_in_r²SCAN_in_Å_from_the_guest_with_x_along_a_and_y_in_the_plane_of_a_and_b": [["Ni", 0.0, 0.0, 0.0], ["O", 0.46, -1.61, -0.79], ["O", 0.02, -0.8, 1.67], ["O", -0.02, 0.8, -1.67], ["O", -0.46, 1.61, 0.79], ["Hf", 1.89, -0.2, -1.63], ["Hf", -1.89, 0.2, 1.63], ["O", -2.35, -1.26, 0.14], ["O", 2.35, 1.26, -0.14], ["Hf", 1.28, -2.42, 1.08], ["Hf", -1.28, 2.42, -1.08], ["O", 2.82, -1.26, 0.06], ["O", -2.82, 1.26, -0.06], ["Hf", -1.28, -2.82, -1.07], ["Hf", 1.28, 2.82, 1.07], ["O", -1.86, -1.33, -2.46], ["O", 1.86, 1.33, 2.46]]}, "notes": {"on all the methods": ["These values are for this defect alone, spread at random, with no clusters or precipitates. The higher concentrations may be far more than the crystal can dissolve.", "A charged defect comes with free carriers or with other defects that balance its charge, and their own scattering is left out, as is any heat that carriers conduct. For a shallow dopant, the free carriers can scatter more than the dopant does.", "The charge's pull on the ions is included only within the supercell. In 16 tests in r²SCAN, carrying it on to 11 Å by Coulomb's law typically raised the added resistivity by about 10% (from −4 to +21%), so it's probably a little low here, unless other charges screen that pull. The rates at the lowest frequencies typically rose by half, and at most nearly threefold, while some others fell. In 56 more tests it moved the lowest resonance by over 10% in about a tenth, and at most by a factor of two.", "Spin–orbit coupling is left out.", "In r²SCAN, the added resistivity at 1e20 per cm³ changes by 0.77% without the finest mesh of wavevectors, by relaxation times, and by 7.3% if the second neighbours' own force constants come from the strain alone.", "One of the pure crystal's shear moduli can be found from its long waves in two ways, which elasticity requires to agree. As speeds of sound, they differ by 9% in r²SCAN, probably from errors in the supercell's most distant force constants. ", "The fit of r²SCAN's third-order constants leaves 9.4% of the cubic forces unexplained, against 3 to 6% in most of our crystals, so the pure crystal's scattering is less sure.", "The pure crystal's own force constants and scattering rates were calculated once beforehand, in 731 core-hours, which the runs below leave out.", "VASP prints its BRMIX warning once in a charged cell's first, rough run, since that starts from neutral atoms' density. That one is harmless."]}, "run_times": ["r²SCAN relaxation in VASP (73 atoms): 1,308 s on 16 vCPUs (AMD EPYC).", "r²SCAN force constants in VASP, 2 runs (73 atoms): 2,459 to 2,759 s each on 16 vCPUs (AMD EPYC).", "the change in the force constants, and the supercell's stability, 4 runs: 2 to 3 s each on 4 vCPUs (AMD EPYC, Intel Xeon).", "r²SCAN relaxation in VASP, 2 runs (145 atoms): 1,873 to 2,464 s each on 32 vCPUs (AMD EPYC, Intel Xeon).", "r²SCAN force constants in VASP, 2 runs (145 atoms): 3,050 to 3,545 s each on 32 vCPUs (AMD EPYC, Intel Xeon).", "the T-matrix, and the Boltzmann equation in phono3py, 3 runs: 158 to 276 s each on 16 vCPUs (AMD EPYC, Intel Xeon).", "the scattering's phase shifts, for any resonances, 3 runs: 62 to 92 s each on 16 vCPUs (AMD EPYC, Intel Xeon).", "HSE06 relaxation in VASP (73 atoms): 1,674 s on 16 vCPUs (AMD EPYC).", "HSE06 force constants in VASP, 4 runs (73 atoms): 2,099 to 2,846 s each on 16 vCPUs (AMD EPYC, Intel Xeon).", "PBEsol relaxation in VASP (73 atoms): 313 s on 16 vCPUs (AMD EPYC).", "PBEsol force constants in VASP (73 atoms): 1,229 s on 16 vCPUs (AMD EPYC)."]}